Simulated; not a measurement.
{"formula": "K3GdF6", "space_group": "P2_1/c", "property": "the optical frequencies, with the atoms that move in each", "method": {"name": "lattice dynamics at Γ, starting from the crystal as relaxed in BLYP", "program": "our DFT code", "run_in": "BLYP", "as_run": ["Our DFT code calculated the vibrations at Γ by perturbation theory in BLYP, for the relaxed crystal, in its magnetic order."], "in_general": "The harmonic frequencies at the zone centre of the primitive cell are calculated in the ground state's own method and magnetic order, for a metal or an insulator. They leave out the longitudinal shift, anharmonicity and the rest of the zone, so they can't show that a crystal is stable. Against 15 or more crystals' measurements, r²SCAN's and HSE06's highest frequency was typically 2 or 3% off, more if soft. Our DFT code gives the force constants, or VASP the forces on displaced atoms, from which our own scripts take them. The scripts impose the crystal's symmetry and the acoustic sum rule, and find the modes."}, "notes": ["Our DFT code calculated the vibrations at Γ by perturbation theory in BLYP, for the relaxed crystal, in its magnetic order."], "caution": "Some of these results are doubtful; see the notes after them.", "values": {"lowest_optical_vibration_at_Γ_in_cm⁻¹": 15, "highest_vibration_at_Γ_without_the_longitudinal_shift_in_cm⁻¹": 430}, "structure": {"cell": {"a": 6.5, "b": 6.733, "c": 11.284, "beta": 124.17}, "sites": [["K", "2a", 0, 0, 0], ["K", "4e", 0.2238, 0.0483, 0.7389], ["Gd", "2d", 0.5, 0, 0.5], ["F", "4e", 0.169, 0.1765, 0.4531], ["F", "4e", 0.2495, 0.7302, 0.42], ["F", "4e", 0.3955, 0.0694, 0.2769]], "relaxed_in": "BLYP", "starting_structure": "a calculated one from the Materials Project"}, "notes_on_the_results": {"notes": ["Optical vibrations at Γ in cm⁻¹, each with the element that has the largest share of its kinetic energy: 15 (57% F), 26 (63% F), 27 (48% F), 52 (83% F), 62 (79% F), 64 (50% Gd), 66 (43% Gd), 71 (68% K), 85 (62% F), 86 (70% K), 88 (63% K), 89 (64% F), 92 (45% K), 94 (93% K), 97 (85% F), 100 (73% K), 101 (89% K), 111 (48% K), 113 (88% K), 121 (79% F), 123 (45% K), 129 (69% K), 131 (72% K), 133 (71% K), 136 (52% K), 138 (45% F), 138 (52% K), 143 (65% F), 145 (50% K), 149 (44% F), 150 (54% K), 151 (61% K), 166 (83% F), 166 (75% F), 174 (61% F), 177 (94% F), 186 (53% F), 194 (99% F), 196 (56% F), 200 (87% F), 200 (75% F), 203 (100% F), 205 (97% F), 213 (80% F), 224 (99% F), 316 (85% F), 319 (84% F), 322 (84% F), 326 (100% F), 336 (100% F), 337 (100% F), 337 (83% F), 342 (84% F), 351 (81% F), 362 (99% F), 427 (100% F), 430 (100% F). In a polar crystal these are the transverse frequencies.", "The lowest frequency is too near zero to tell whether the crystal would distort, since for such a vibration a real one under 20 cm⁻¹ can't be told from an imaginary one.", "Each element's frequency in cm⁻¹, if one of its atoms moved in every primitive cell, all in step, with the other atoms held, as a root mean square over sites and directions: K 120, Gd 162 and F 231. The root mean square of all the frequencies at Γ, with the three acoustic ones as zero, is 198 cm⁻¹."], "on_the_method": {"caveats": ["The lowest frequency is too near zero to tell whether the crystal would distort, since for such a vibration a real one under 20 cm⁻¹ can't be told from an imaginary one."]}}, "run_times": {"this_calculation": ["Our DFT code, BLYP DFPT Γ-point phonons with their ground state (20 atoms, 24 k-points, spin-polarised): 5.5 min on 16 vCPUs (AMD EPYC)."]}}